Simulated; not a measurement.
{"formula": "TiVFeRu", "space_group": "P4mm", "property": "Bader charges", "method": {"name": "r²SCAN, with Bader's analysis of the density", "program": "our DFT code", "known_error": "In our tests on over 100 crystals, our DFT code's and VASP's mean charges of an element differed by 0.01 e in the median, and by about 0.3 e at most, in perchlorates, where our DFT code's match a calculation with all the electrons."}, "notes": ["A Bader charge is not an oxidation state: in a salt it's usually smaller, and in an alloy it also counts how the atoms share the space.", "Our own script averages the atoms' charges, and gives any maximum of the density on a bond between two like atoms of a non-metal or metalloid to those atoms.", "Electrons between the atoms, as in an electride, count as an atom's unless the density has a maximum there.", "The remaining notes are on the crystal's structure and ground state.", "r²SCAN puts the magnetic metals Cr, Fe and Co too low in energy beside many of their compounds, so one that has been made can seem unstable, most of all where that element is among its competing phases.", "r²SCAN can give a metal moments that are too large, or that the real one lacks, and can choose the wrong order."], "values": {"mean_charges_e": {"Ti": 1.33, "V": 0.96, "Fe": -0.92, "Ru": -1.36}, "mean_basin_volumes_Å3": {"Ti": 9.5, "V": 10.1, "Fe": 15.1, "Ru": 18.8}}, "structure": {"cell": {"a": 2.992, "c": 5.971}, "sites": [["Ti", "1a", 0, 0, 0], ["V", "1a", 0, 0, 0.4851], ["Fe", "1b", 0.5, 0.5, 0.254], ["Ru", "1b", 0.5, 0.5, 0.7363]], "relaxed_in": "r²SCAN", "starting_structure": "a calculated one from the Alexandria database"}, "ground_state": {"method": "r²SCAN", "program": "our DFT code", "energy_above_hull_meV_per_atom": 124, "magnetic_order": "ferrimagnetic"}, "run_times": {"this_property": ["Our DFT code, r²SCAN single point with Bader charges (4 atoms, 3,872 k-points, spin-polarised): 4.3 min on 4 vCPUs (Intel Xeon)."]}}